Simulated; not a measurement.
{"formula": "Rb2ZnH4", "space_group": "Pnma", "property": "band gap", "method": {"name": "HSE06, without phonons or spin–orbit coupling, but for the values that name the coupling", "program": "dft"}, "notes": ["HSE06's band edges were sought on its k-mesh, at points where the ground state's bands lie at or near their edges, and where its own levels pointed to a narrower gap. So a place that symmetry doesn't fix is usually taken from those bands, and is only rough.", "Coordinates of k are in the reciprocal axes of the conventional cell."], "structure": {"cell": {"a": 8.142, "b": 5.997, "c": 10.55}, "sites": [["Rb", "4c", 0.0172, 0.25, 0.185], ["Rb", "4c", 0.3407, 0.25, 0.9045], ["Zn", "4c", 0.2578, 0.25, 0.5825], ["H", "4c", 0.1949, 0.25, 0.4337], ["H", "4c", 0.459, 0.25, 0.5937], ["H", "8d", 0.1835, 0.0261, 0.652]], "relaxed_in": "r²SCAN", "starting_structure": "a calculated one from the Materials Project"}, "values": {"band_gap_eV": 5.19, "gap_type": "indirect", "valence_top_at": "near k = (0, 0.2, 0)", "conduction_bottom_at": "near k = (0, 0.34, 0.02)", "least_direct_gap_eV": 5.23, "least_direct_gap_at": "near k = (0, 0.34, 0.02)", "band_gap_with_spin_orbit_eV": 5.19}, "ground_state": {"method": "r²SCAN", "program": "dft", "energy_above_hull_meV_per_atom": 0, "band_gap_eV": 4.58, "magnetic_order": "none"}, "notes_on_the_results": {"notes": ["At their nearest, the two edges' k-points lie 0.15 Å⁻¹ apart.", "Spin–orbit coupling doesn't change the gap in r²SCAN on this structure, and so is taken not to change HSE06's."], "on_the_method": {"known_error": "In our tests on crystals other than halides to which it gave 4 to 6 eV, HSE06 missed 14 measured band gaps by 0.4 eV on average, nearly always too narrow, and 28 edges of absorption by as much, either way."}}, "run_times": {"this_property": ["HSE06 single point with band energies (28 atoms, 18 k-points, bands at 10 k-points): 31 s on 16 vCPUs (AMD EPYC).", "r²SCAN+SOC single point with band energies (28 atoms, 24 k-points, with a search for the band edges over many further k-points): 14 s on 16 vCPUs (AMD EPYC).", "Together these used 12 vCPU-minutes.", "Of these, the runs added for a study of the band edges with spin–orbit coupling (methods run: r²SCAN+SOC) used 3.7 vCPU-minutes.", "A calculation may also rest on runs that weren't added for it."]}}